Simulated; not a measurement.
{"property": "capture of carriers at a defect's level", "host": "rutile SnO₂", "formula": "SnO2", "space_group": "P4_2/mnm", "defect": "C on a site of O", "symbol": "C_O", "level": "(+4/+3)", "method": "Every value is calculated by DFT, and not measured, in our plane-wave PAW DFT code. Each is under its method's name: the screened hybrid HSE06; DD-r²SCAN, which is r²SCAN with a share of 1/ε∞ = 0.243 of unscreened exact exchange; the middle-range hybrid HISS; or plain r²SCAN, whose gap is too narrow. The cell has 120 sites, on r²SCAN's lattice, with one mean-value k-point and smooth cutoffs centred on 510 eV (HSE06 and HISS) and 540 eV (DD-r²SCAN and r²SCAN). Each charge's start came from a search of many sites, shapes and spins in r²SCAN and HSE06, on an earlier build. HSE06 relaxed those starts. To find two states that a downhill path joins, one charge's structure is then given the other charge and relaxed. Each method relaxed both states at those spins, and followed each along the line through the minima, with closed shells kept unpolarised. Lower electronic states were searched for at both minima's structures, and not at the other points. The points take a looser SCF tolerance than the default, which moved a test's energy by under 0.2 meV. Where the carrier leaves its orbital on the defect, the difference of the two curves is extended as a straight line. Levels have Kumagai and Oba's correction (Phys. Rev. B 89, 195205), and count from that method's own band edges. The ions beyond the cell are added, as a second vibration that a point charge displaces, to the relaxation energies, Huang–Rhys factors, light, barriers and cross-sections. Cross-sections follow Alkauskas, Yan and Van de Walle (Phys. Rev. B 90, 075202), on each method's anharmonic curves. All take HSE06's electron–phonon coupling with the bands within 26 meV of the edge, uncorrected for the cell's charge, and a point charge's Sommerfeld factor at HSE06's harmonic mean mass. That analysis is by our own code. There is no spin–orbit coupling, dispersion term, vibrational entropy or narrowing of the gap by vibrations.", "lab_check": {"result": "This kind missed most of the marks that were set before it was compared with measurements. Only its levels passed. The figures are HSE06's, mostly for Si, Ge and GaN, and no gate oxide or silicon nitride was checked.", "levels": "Passed in HSE06 and DD-r²SCAN, and missed in the other two. 55 of 57 were found, and missed by 0.13 eV on average (10% of the gap), and by up to 0.67. DD-r²SCAN's missed by 0.13, HISS's by 0.18 and r²SCAN's by 0.28. Differences within a host missed by 0.14 eV, which is 90% of their mean size, though those over 0.2 eV had the right sign in 93% of pairs. The only three in oxides (Ga₂O₃ and ZnO) were all about 0.4 eV too shallow (34 to 71% of their depth). HSE06's gaps of GaN and AlN are 8% too narrow, and the other hybrids' 5 to 16% too wide. Oxides' gaps may be further off.", "relaxation_energies": "Missed. 20 were too large by 0.17 eV on average (53% of the measured mean), as an offset and not a factor, and the other hybrids' were larger still. In GaN about 0.07 eV of that comes from how the measured ones are defined. Changes within a host were good to 28%, and those over 0.1 eV had the right sign in 96% of pairs. Ten phonon energies were 37% too low, largely as they leave out the ions beyond the cell.", "light": "Missed. All 16 energies were too low, by 0.45 eV on average (17%; DD-r²SCAN's missed by 12% and HISS's by 11%) and by up to 1.3 in ZnO, though changes over 0.2 eV within a host all had the right sign. Ten widths in GaN were within 11% on average, but their order was unreliable.", "cross_sections": "Missed badly. 30 of 44 got a value. The 16 that release under three times their relaxation energy were off by a median factor of 10, and by up to 10⁵. The other 14 were off by a median factor of about 6,000, and by up to 10¹⁰ or more, nearly all too low, as were all 7 at attractive centres.", "barriers": "Missed. The cross-sections' own had a value for only 11, which missed by 0.02 eV on average, or as much as their size. Of the 16 classical barriers on the curves, 8 were under 0.1 eV, and the rest were 0.12 to 2.3 eV. So a high barrier or a small cross-section here doesn't show that the real capture is slow."}, "known_error": "A random sample, of 69 levels of 25 defects, was repeated in HSE06 in a cell about twice as large, at one k-point. In gaps over 2 eV the levels moved by 0.3% of the gap on average, the relaxation energies by 1.5% of their mean and the barriers by 5% of theirs. In narrower gaps those were 1.3%, 7% and 27%, the last mostly in a few cases. Cross-sections typically moved under twofold, but at worst by over 10⁵ (in Ge). By the later, fuller set of those repeats, about one in nine distances between the minima, and one in seven Huang–Rhys factors, moved by 10% or more. Searching 26 crossings in all coordinates changed their barriers by about 20% of their mean, and lowered 5 by over 0.1 eV. In a small cell, VASP's HSE06 repeated 172 sums of the two relaxation energies to 0.3% of their mean in the wider gaps, and to 0.5% in the narrower. In one more it ended in another electronic state, and was 55% higher. A barrier that rests on an extended curve is rough. Searching 61 defects again, with three times the random moves, found a lower state at 7 of their 183 stable charges (4%).", "definitions": "Q is the mass-weighted distance along the straight line from the higher charge's minimum (x = 0) to the lower's (x = 1). A charge's relaxation energy is its energy at the other's structure above its own minimum. Its phonon energy is from the cell's curvature along Q about that minimum, and its Huang–Rhys factor counts the phonons in its relaxation. A barrier on the curves is the least classical energy at which the two states meet, with the carrier at its band's edge. Tunnelling or a crossing off the line can make a real activation energy far lower, and a repulsive centre's field adds to it. Marcus's is (released − λ)²/4λ, for the mean relaxation energy λ, where the two are within twofold. A capture is inverted if it releases more than the final charge's relaxation energy. Light's energies are vertical ones, between the level and that band's edge. They're given where they lie in the gap and both charges keep the carrier on the defect, and don't show that it glows. A width is at half height, for a Gaussian. It takes one vibration along the line for all those in the cell, and so is narrower than they would give wherever soft and stiff ones both take part. A cross-section is for direct capture by many phonons alone, into one final structure, and is the coefficient over √(3kT/m), with the density-of-states mass. It leaves out capture through excited or hydrogen-like states, other vibrations, Auger capture and light, so a real one can be far larger. The carrier is taken to be in its band, though many oxides trap holes by themselves. A host's atom between the sites, with an empty site beside it, has sometimes just swung aside by about 1 Å, with its bonds whole. A small v is a vacancy.", "notes_with_values_in_HSE06_unless_they_name_another_method": ["Some of these results are doubtful; see the notes after them."], "band_gap_eV": {"HSE06": 2.86, "DD-r²SCAN": 3.99, "HISS": 4.05, "r²SCAN": 1.78}, "level_above_valence_band_eV": {"HSE06": 1.9, "DD-r²SCAN": 2.39, "HISS": 2.51, "r²SCAN": 0.94}, "distance_between_the_minima_u½Å": {"HSE06": 3.24, "DD-r²SCAN": 3.0, "HISS": 2.99, "r²SCAN": 3.19}, "longest_move_of_an_atom_Å": {"HSE06": 0.22, "DD-r²SCAN": 0.2, "HISS": 0.21, "r²SCAN": 0.21}, "part_of_each_relaxation_energy_from_ions_beyond_the_cell_eV": 0.28, "states": [{"charge": 4, "net_spin_μB": 0, "structure_in_HSE06": "One C lies between the sites, with 2 O at 1.28 to 1.30 Å and 1 Sn at 2.28 Å. A 3-fold site of O is empty, 1.97 Å from the C.", "relaxation_energy_eV": {"HSE06": 1.36, "DD-r²SCAN": 1.42, "HISS": 1.47, "r²SCAN": 1.26}, "phonon_energy_meV": {"HSE06": 30, "DD-r²SCAN": 33, "HISS": 34, "r²SCAN": 29}, "Huang_Rhys_factor": {"HSE06": 40.0, "DD-r²SCAN": 38.0, "HISS": 39.0, "r²SCAN": 37.0}}, {"charge": 3, "net_spin_μB": 1, "structure_in_HSE06": "One C lies between the sites, with 2 O at 1.37 to 1.38 Å and 1 Sn at 2.18 Å. A 3-fold site of O is empty, 1.79 Å from the C.", "relaxation_is_a_rough_one_from_an_extended_curve_in": "HSE06, DD-r²SCAN, HISS and r²SCAN", "relaxation_energy_eV": {"HSE06": 1.31, "DD-r²SCAN": 1.37, "HISS": 1.4, "r²SCAN": 1.24}, "phonon_energy_meV": {"HSE06": 29, "DD-r²SCAN": 32, "HISS": 33, "r²SCAN": 29}, "Huang_Rhys_factor": {"HSE06": 39.0, "DD-r²SCAN": 37.0, "HISS": 38.0, "r²SCAN": 36.0}}], "electron_capture": {"reaction": "C_O(+4) + e⁻ → C_O(+3)", "centre": "attractive", "energy_released_eV": {"HSE06": 0.96, "DD-r²SCAN": 1.6, "HISS": 1.54, "r²SCAN": 0.84}, "barrier_rests_on_an_extended_curve_in": "HSE06, DD-r²SCAN, HISS and r²SCAN", "barrier_on_the_curves_eV": {"HSE06": 0.02, "DD-r²SCAN": 0.01, "HISS": 0.0, "r²SCAN": 0.03}, "Marcus's_barrier_eV": {"HSE06": 0.03, "DD-r²SCAN": 0.01, "HISS": 0.0, "r²SCAN": 0.03}, "absorbed_light_that_frees_the_carrier_eV": {"HSE06": 2.32, "DD-r²SCAN": 3.02, "HISS": 3.01}, "direct_multiphonon_cross_section_at_300_K_cm²": {"HSE06": 6.3e-14, "DD-r²SCAN": 1.1e-13, "HISS": 1.3e-13, "r²SCAN": 4.3e-14}, "its_range_among_the_hybrids_in_decades": 0.3, "in_HSE06": {"coupling_eV_per_u½Å": 0.026, "coupling_taken_at": "C_O(+3)", "Sommerfeld_factor_at_300_K": 28.0, "coefficient_at_300_K_cm³_per_s": 1.5e-06, "cross_section_cm²": {"150 K": 1.2e-13, "450 K": 4.3e-14}, "its_activation_energy_near_300_K_eV": -0.02}}, "hole_capture": {"reaction": "C_O(+3) + h⁺ → C_O(+4)", "centre": "repulsive", "energy_released_eV": {"HSE06": 1.9, "DD-r²SCAN": 2.39, "HISS": 2.51, "r²SCAN": 0.94}, "barrier_on_the_curves_eV": {"HSE06": 0.06, "r²SCAN": 0.02}, "Marcus's_barrier_eV": {"HSE06": 0.06, "DD-r²SCAN": 0.18, "HISS": 0.2, "r²SCAN": 0.02}, "emitted_light_eV": {"HSE06": 0.54, "DD-r²SCAN": 0.97, "HISS": 1.04}, "its_width_at_0_K_eV": {"DD-r²SCAN": 0.57, "HISS": 0.58}, "doubts_on_the_cross_section": "In r²SCAN the curves cross close to the minimum at which the coupling was taken, where a coupling that is linear in the move vanishes, so the cross-section may be off tenfold or more, mostly by being too small. A point charge overstates the repulsion of so heavy or weakly screened a carrier.", "direct_multiphonon_cross_section_at_300_K_cm²": {"HSE06": "under 1e-24", "DD-r²SCAN": "under 1e-24", "HISS": "under 1e-24", "r²SCAN": "under 1e-24"}, "in_HSE06": {"coupling_eV_per_u½Å": 0.012, "coupling_taken_at": "C_O(+3)", "Sommerfeld_factor_at_300_K": 1e-08}}, "agreement_between_methods": {"the_level_lies": {"in the gap's upper half": "HSE06, DD-r²SCAN, HISS and r²SCAN"}, "the_lower_barrier_on_the_curves_is": {"neither, within 0.05 eV or both too high": "HSE06 and r²SCAN", "the electron's": "DD-r²SCAN and HISS"}, "the_electron's_capture_is": {"not inverted": "HSE06 and r²SCAN", "inverted": "DD-r²SCAN and HISS"}, "the_hole's_capture_is": {"inverted": "HSE06, DD-r²SCAN and HISS", "not inverted": "r²SCAN"}, "range_of_λ_among_the_hybrids_as_percent_of_its_mean": 7}, "atoms_in_HSE06": {"orbital_that_takes_the_carrier": "By Löwdin's projections at x = 0.5 and one k-point, which can make like atoms differ, it has 40% on C1 (mostly p), 14% on O1 (mostly p), 7% on Sn1 (mostly s), 6% on Sn3 (mostly p), 6% on O2 (mostly p) and 5% on O4 (mostly p), and 2% on the half of the atoms that is furthest from the defect.", "bonds_and_near_distances_that_change_most_Å_from_+4_to_+3": ["Sn6–O1 2.313 → 2.171", "Sn1–C1 2.284 → 2.184", "C1–O1 1.282 → 1.365", "O2–C1 1.298 → 1.377", "Sn5–O2 2.371 → 2.296", "Sn7–O6 2.181 → 2.131"], "columns": "atom | place at x = 0, in Å from the defect's middle | move to x = 1, in Å | moments at x = 0 and 1, in μB | Bader charges likewise", "nearest_atoms": ["C1 | -0.91 -0.17 -0.34 | 0.21 0.03 -0.05 | 0.00 0.39 | 1.24 0.71", "O1 | -1.49 0.41 -1.32 | 0.10 -0.01 -0.11 | 0.00 0.16 | -1.27 -1.24", "O2 | -1.56 -1.20 0.10 | 0.11 0.03 0.01 | 0.00 0.06 | -1.29 -1.25", "Sn1 | -0.53 1.93 0.50 | -0.03 -0.07 0.00 | 0.00 0.09 | 2.47 2.40", "Sn2 | 1.97 -0.84 2.09 | 0.00 -0.01 0.00 | 0.00 0.00 | 2.56 2.56", "Sn3 | 1.99 -0.84 -1.40 | -0.14 0.04 0.03 | 0.00 0.07 | 2.57 2.52", "O3 | 2.66 -1.56 0.35 | -0.02 0.00 -0.01 | 0.00 0.01 | -1.28 -1.28", "O4 | -1.51 0.80 1.97 | -0.03 0.01 0.08 | 0.00 0.05 | -1.28 -1.30", "O5 | 0.45 -2.17 -1.27 | 0.05 -0.15 -0.06 | 0.00 0.05 | -1.29 -1.29", "Sn4 | -3.25 -0.85 -1.40 | 0.14 0.01 0.02 | 0.00 0.01 | 2.60 2.61", "O6 | 0.38 2.45 -1.22 | -0.01 0.04 -0.01 | 0.00 0.01 | -1.28 -1.29", "Sn5 | -0.36 -3.23 0.33 | -0.02 0.03 -0.02 | 0.00 0.01 | 2.62 2.62", "Sn6 | -0.46 1.71 -2.94 | -0.02 -0.01 0.01 | 0.00 0.01 | 2.63 2.65", "Sn7 | 1.88 4.03 -1.26 | -0.03 -0.01 0.00 | 0.00 0.00 | 2.64 2.64"]}, "curves_in_HSE06": {"columns": "x | Q in u½Å | the cell's energy in eV above its own minimum, of C_O(+4) | of C_O(+3). Brackets mark a point that the curve leaves out, as one charge's electrons are changing their state there or before it, and a dash one that wasn't obtained.", "points": ["-1.55 | -5.01 | 2.576 | (3.150)", "-1.12 | -3.64 | 1.391 | (1.939)", "-0.73 | -2.37 | 0.598 | (1.126)", "-0.36 | -1.15 | 0.142 | (0.654)", "0.00 | 0.00 | 0.000 | (0.495)", "0.25 | 0.81 | 0.069 | (0.506)", "0.50 | 1.62 | 0.275 | 0.257", "0.75 | 2.43 | 0.613 | 0.066", "1.00 | 3.24 | 1.078 | 0.000", "1.37 | 4.43 | 1.972 | 0.144", "1.75 | 5.66 | 3.124 | 0.603", "2.14 | 6.92 | (4.443) | 1.402", "2.54 | 8.24 | (5.768) | 2.601"]}, "host_crystal": {"primitive_cell_Å": ["0.0000 0.0000 3.2007", "4.7596 0.0000 0.0000", "0.0000 4.7596 0.0000"], "supercell_matrix": [[-2, 2, -1], [2, -1, -2], [-2, -2, 1]], "nearest_image_Å": 12.4, "means_over_directions_in_r²SCAN": {"optical_permittivity": 4.12, "static_permittivity": 11.2, "mean_longitudinal_optical_phonon_meV": 79}, "masses_of_one_band_and_valley_in_HSE06": {"electron": {"density_of_states": 0.23, "harmonic_mean": 0.23}, "hole": {"density_of_states": 1.4, "harmonic_mean": 1.4}}}, "notes_on_the_results": {"notes_with_values_in_HSE06_unless_they_name_another_method": ["This C_O(+4) lies 0.21 eV above the lowest that was found at that charge, and so is metastable. The level between the two charges' lowest states is at 0.89 eV from the valence band's edge.", "In C_O(+4), C has left its site.", "C_O(+4) is never the lowest charge (a negative U), by at least 0.17 eV: +6 and +3 are equal at 1.06 eV from the valence band's edge.", "The search for starts, in HSE06 or r²SCAN, met a state well under its own lowest C_O(+4), at this charge or another, in which the host had rearranged further or another defect had formed. That state wasn't taken as a start.", "This C_O(+3) lies 1.22 eV above the lowest that was found at that charge, and so is metastable. The level between the two charges' lowest states is at 0.89 eV from the valence band's edge.", "In C_O(+3), C has left its site.", "The search for starts, in HSE06 or r²SCAN, met a state well under its own lowest C_O(+3), at this charge or another, in which the host had rearranged further or another defect had formed. That state wasn't taken as a start.", "In DD-r²SCAN and HISS the charge correction of C_O(+4) is large or fits poorly, so the level is less sure."]}, "run_times": ["HSE06 relaxation and search for lower electronic states in our DFT code, 4 runs (120 atoms): 20 to 28 s each on one H100.", "HSE06 in our DFT code: both charges' relaxations, the points of both curves, and the searches for lower electronic states (120 atoms): 133 s on one H100.", "HSE06 relaxation of the perfect supercell, and band edges in the primitive cell, in our DFT code (120 atoms): 16 s on one H200.", "HSE06 electron–phonon couplings with the band edges in our DFT code (120 atoms): 67 s on one H100.", "DD-r²SCAN in our DFT code: both charges' relaxations, the points of both curves, and the searches for lower electronic states (120 atoms): 196 s on one H100.", "DD-r²SCAN relaxation of the perfect supercell, and band edges in the primitive cell, in our DFT code (120 atoms): 12 s on one H200.", "HISS in our DFT code: both charges' relaxations, the points of both curves, and the searches for lower electronic states (120 atoms): 194 s on one H100.", "HISS relaxation of the perfect supercell, and band edges in the primitive cell, in our DFT code (120 atoms): 22 s on one H200.", "r²SCAN in our DFT code: both charges' relaxations, the points of both curves, and the searches for lower electronic states (120 atoms): 687 s on 32 vCPUs (AMD EPYC 9755).", "r²SCAN relaxation of the perfect supercell, and band edges in the primitive cell, in our DFT code (120 atoms): 14 s on 32 vCPUs (Intel Xeon)."]}